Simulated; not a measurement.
{"material": "amorphous SiO₂/largely crystalline HfO₂ with an oxide layer of 75% Sm and 25% Ti", "family": "dipole layers between amorphous silica and largely crystalline hafnia", "design": {"dopant": "Ti", "codopant": "Sm", "share": 75}, "added_cations_1e14_per_cm2": {"Sm": 5.44, "Ti": 1.81}, "method": "Learned potentials made this structure. NEP89 quenched the two films, and PET-MAD relaxed them, and then, with every mass set to 25 u, melted the middle of the stack at 5000 K, held it at 3200 K for 4.5 ps, cooled it to 1400 K in 9 ps and then to 100 K, and relaxed it. r²SCAN in our DFT code at 500 eV (PAW, Γ point, dipole correction) then relaxed it for up to 12 steps, towards 0.12 eV/Å. Atoms tagged 0 stayed where the potentials put them, and those tagged 2 moved as one body. The undoped stacks' and crystalline oxides' values were calculated beforehand in our DFT code, with the same PAW files. A threshold shift is the vacuum step of a blank, which is the same stack with a layer of HfO₂, less this stack's. The learned potential is poor for open 4f shells, so it melted Y in place of Sm, and only the DFT relaxation tells the two apart. There Sm is trivalent, with its 4f electrons held in the core, so their levels are left out of the gap.", "check_against_measurements": "This method missed its check: for six elements, differences between mean shifts were 0.32 V off, where 0.25 was allowed and predicting no change gives 0.44. That supports a large change's direction, and not its size. The other quantities are unchecked. No measured shift was compared for Sm. Measured with Ti alone, in other stacks: about +0.25 V for 1 nm of its oxide (Maeng et al., Applied Physics Letters 96, 082905, 2010).", "limits": "There is no silicon channel, gate metal or fixed charge, and the layer was put at the interface by hand. The potentials have no explicit long-range electrostatics. PET-MAD's energies favour large dipoles more than r²SCAN's do, so it probably exaggerates differences between layers. The slab's free faces can set its gap. The melt's height is fixed by an assumed volume for each oxide, which the added thickness mostly repeats.", "note": "This is one small glass. Its step scatters from glass to glass by 0.6 to 1.2 V, depending on the layer, so only the mean of many is a prediction. A state's shares are as our DFT code divides it among the atoms, and another division would give other shares.", "caution": "Some of these results are doubtful; see the notes after them.", "zero_of_the_shifts": "The blank only adds HfO₂ to HfO₂, which should shift nothing, yet its vacuum step lies 0.26 ± 0.05 V from that of the stack with no layer, for an unknown cause. So the zero of these shifts is unsure by about that much, and those from the blank were mostly more negative than the measured ones.", "threshold_shift_of_all_cells_V": {"mean": -0.375, "standard_error": 0.073, "cells": 128, "mean_from_the_stack_with_no_layer": -0.11}, "r2SCAN": {"vacuum_step_hafnia_less_silica_eV": -0.797, "slab_gap_eV": 3.234, "highest_filled_state_shares": {"Si": 0.0, "O": 0.95, "Hf": 0.03, "Sm": 0.02, "Ti": 0.0}, "lowest_empty_state_shares": {"Si": 0.0, "O": 0.22, "Hf": 0.05, "Sm": 0.0, "Ti": 0.73}, "threshold_shift_V": -0.981, "largest_force_left_eV_per_angstrom": 0.119, "dopants": {"Sm": {"effective_coordination_number": 5.16, "oxygen_bond_angstrom": 2.304, "share_of_its_oxygens_on_Si": 0.56, "share_of_its_oxygens_on_Hf": 0.48}, "Ti": {"effective_coordination_number": 4.89, "oxygen_bond_angstrom": 1.905, "share_of_its_oxygens_on_Si": 0.18, "share_of_its_oxygens_on_Hf": 0.91}}, "Si_O_Si_bridges": 41, "oxygens_on_one_Si": 14, "O_O_bonds": 0}, "structure_from_the_learned_potentials": {"cell_angstrom": [10.5, 10.5, 29.0], "elements": "Si O O Si O O O O O O O O O O Si O O O O Si O Si O Si O O O Si O O Si O Si Si O O O O O Si O O Si Si Si Si Si O O O O O O Si Si O O O Si Si Si Si O O O O O O Si Si O O O O O Hf O O Hf Hf O O O Hf Hf O Hf O Hf O O Hf O O O O O O O O O O Hf Hf O Hf O Hf Hf Hf O O Hf O O O O O O O O Hf O O O O O O Hf O O Hf O Hf Hf O Hf O Hf Hf Hf O O O O O O Sm O O Sm O O Sm O Sm Sm O O O O Ti Ti Sm O", "tags": "011000001100101101111111010100100110011011101011111001101100001100000110122221121212221222111222221221211121111121112211121121211222111122212122111111111111111111111", "positions_angstrom": [[5.218, 5.362, 7.904], [2.327, 4.286, 12.866], [9.205, 3.248, 9.154], [4.324, 3.213, 6.016], [1.137, 1.319, 5.831], [6.629, 0.207, 6.034], [0.399, 10.289, 7.986], [4.559, 6.758, 7.346], [2.892, 4.28, 10.128], [5.51, 0.953, 11.41], [2.836, 3.386, 5.374], [2.194, 7.564, 6.561], [0.957, 8.413, 9.834], [7.838, 1.337, 8.151], [1.705, 3.546, 9.232], [8.841, 5.725, 10.057], [4.456, 1.588, 6.144], [8.986, 9.2, 9.645], [6.88, 5.582, 11.751], [0.521, 10.129, 12.81], [5.48, 5.353, 9.498], [4.16, 10.058, 9.254], [3.177, 0.693, 9.789], [8.308, 6.223, 16.449], [0.028, 6.51, 5.413], [1.329, 0.005, 11.43], [10.154, 7.907, 7.566], [8.545, 5.596, 11.671], [5.563, 3.87, 5.14], [4.366, 4.037, 7.438], [2.243, 1.291, 10.978], [4.326, 9.26, 6.193], [7.028, 4.199, 5.841], [9.62, 4.806, 8.995], [9.355, 4.315, 12.29], [3.38, 8.829, 8.558], [7.637, 2.713, 6.05], [7.214, 2.365, 12.798], [4.124, 5.97, 11.622], [1.472, 2.885, 6.11], [1.558, 6.303, 11.67], [9.084, 6.815, 12.582], [5.558, 9.876, 11.792], [0.607, 7.782, 6.243], [2.658, 5.136, 11.544], [0.201, 0.11, 6.364], [8.547, 9.962, 10.987], [5.128, 3.638, 11.778], [6.92, 9.554, 15.032], [6.933, 6.941, 15.882], [7.133, 9.426, 11.604], [1.792, 2.91, 7.702], [9.182, 0.542, 6.053], [5.461, 5.156, 11.111], [8.152, 2.111, 9.501], [9.522, 5.233, 7.463], [8.657, 1.062, 10.659], [1.261, 2.33, 10.219], [10.381, 8.952, 8.799], [7.81, 1.194, 6.549], [5.103, 0.162, 6.586], [3.623, 8.076, 7.132], [0.698, 4.793, 9.265], [6.843, 2.805, 10.137], [5.194, 0.178, 8.193], [0.514, 9.245, 5.529], [6.644, 5.122, 7.136], [0.252, 3.848, 5.637], [9.777, 5.136, 5.875], [6.224, 2.39, 11.592], [3.017, 1.765, 12.265], [8.309, 4.967, 5.154], [4.788, 9.336, 13.056], [5.456, 8.489, 22.036], [5.458, 5.77, 21.851], [1.96, 7.024, 23.433], [1.959, 5.77, 21.851], [4.763, 4.558, 14.865], [8.98, 3.043, 16.607], [5.454, 1.769, 23.425], [7.202, 10.036, 20.182], [3.704, 0.476, 23.789], [0.576, 8.108, 16.568], [7.205, 9.606, 22.322], [0.207, 4.361, 22.339], [1.954, 3.244, 22.043], [2.476, 7.603, 16.518], [7.203, 2.916, 23.859], [8.953, 1.769, 23.427], [8.956, 3.247, 22.046], [8.796, 6.667, 17.956], [3.035, 4.524, 16.374], [7.238, 4.619, 20.074], [7.205, 8.17, 23.855], [1.95, 0.52, 21.838], [8.96, 5.775, 21.858], [8.953, 0.522, 21.838], [1.958, 8.491, 22.035], [0.398, 4.416, 20.234], [0.204, 2.915, 23.86], [5.454, 0.518, 21.837], [4.261, 6.521, 16.539], [3.706, 4.359, 22.332], [1.883, 0.442, 19.711], [2.426, 2.111, 18.835], [5.398, 4.012, 19.453], [3.708, 8.172, 23.854], [1.926, 5.787, 19.725], [7.859, 0.004, 16.552], [8.976, 0.459, 19.628], [1.95, 5.918, 15.429], [3.666, 4.685, 20.189], [5.457, 7.022, 23.434], [2.901, 9.367, 15.765], [0.1, 1.717, 19.795], [5.44, 2.117, 19.403], [7.203, 0.474, 23.794], [3.71, 5.727, 23.806], [2.586, 2.977, 15.338], [3.702, 10.009, 20.061], [0.454, 0.888, 13.8], [3.707, 9.607, 22.318], [9.425, 9.751, 15.474], [0.131, 9.678, 20.207], [7.207, 5.727, 23.812], [2.26, 7.372, 18.532], [8.957, 8.493, 22.044], [0.081, 6.852, 19.811], [9.123, 5.406, 19.613], [5.457, 3.243, 22.04], [0.214, 5.728, 23.815], [1.953, 1.769, 23.426], [9.581, 4.037, 18.268], [5.49, 0.197, 19.391], [3.775, 2.932, 13.728], [5.882, 10.333, 17.458], [0.208, 9.609, 22.32], [0.202, 0.474, 23.795], [8.959, 7.026, 23.44], [0.082, 8.367, 18.458], [7.206, 4.361, 22.337], [1.878, 4.598, 18.042], [3.704, 2.916, 23.855], [0.211, 8.172, 23.854], [9.45, 9.803, 12.357], [7.623, 4.705, 16.542], [9.894, 3.765, 14.952], [2.346, 8.259, 11.372], [1.349, 10.013, 18.061], [0.295, 2.082, 17.036], [4.872, 10.114, 15.151], [8.219, 1.538, 18.081], [4.722, 9.208, 10.53], [0.917, 10.5, 15.946], [8.968, 9.558, 18.136], [9.191, 2.367, 13.455], [0.283, 5.509, 13.796], [8.165, 1.669, 15.424], [9.359, 6.517, 15.272], [4.85, 1.564, 14.502], [5.0, 4.364, 17.538], [0.804, 2.96, 18.59], [5.701, 5.473, 16.102], [8.444, 8.319, 14.155], [1.201, 8.763, 13.274]]}, "structure_after_r2SCAN": {"cell_angstrom": [10.5, 10.5, 29.0], "elements": "Si O O Si O O O O O O O O O O Si O O O O Si O Si O Si O O O Si O O Si O Si Si O O O O O Si O O Si Si Si Si Si O O O O O O Si Si O O O Si Si Si Si O O O O O O Si Si O O O O O Hf O O Hf Hf O O O Hf Hf O Hf O Hf O O Hf O O O O O O O O O O Hf Hf O Hf O Hf Hf Hf O O Hf O O O O O O O O Hf O O O O O O Hf O O Hf O Hf Hf O Hf O Hf Hf Hf O O O O O O Sm O O Sm O O Sm O Sm Sm O O O O Ti Ti Sm O", "tags": "011000001100101101111111010100100110011011101011111001101100001100000110122221121212221222111222221221211121111121112211121121211222111122212122111111111111111111111", "positions_angstrom": [[5.218, 5.362, 7.904], [2.331, 4.306, 12.812], [9.174, 3.293, 9.153], [4.324, 3.213, 6.016], [1.137, 1.319, 5.831], [6.629, 0.207, 6.034], [0.399, 10.289, 7.986], [4.559, 6.758, 7.346], [2.896, 4.255, 10.077], [5.509, 0.99, 11.359], [2.836, 3.386, 5.374], [2.194, 7.564, 6.561], [0.952, 8.391, 9.81], [7.838, 1.337, 8.151], [1.676, 3.537, 9.223], [8.788, 5.812, 9.977], [4.456, 1.588, 6.144], [8.987, 9.243, 9.619], [6.849, 5.67, 11.718], [0.592, 10.15, 12.736], [5.47, 5.388, 9.484], [4.157, 10.076, 9.241], [3.193, 0.749, 9.716], [8.311, 6.389, 16.409], [0.028, 6.51, 5.413], [1.439, -0.032, 11.372], [10.154, 7.907, 7.566], [8.51, 5.7, 11.596], [5.563, 3.87, 5.14], [4.366, 4.037, 7.438], [2.276, 1.308, 10.939], [4.326, 9.26, 6.193], [7.028, 4.199, 5.841], [9.602, 4.842, 8.996], [9.321, 4.417, 12.176], [3.38, 8.829, 8.558], [7.637, 2.713, 6.05], [7.209, 2.448, 12.712], [4.083, 6.011, 11.564], [1.472, 2.885, 6.11], [1.526, 6.267, 11.562], [9.061, 6.932, 12.464], [5.592, 9.926, 11.772], [0.607, 7.782, 6.243], [2.643, 5.12, 11.472], [0.201, 0.11, 6.364], [8.568, 10.034, 10.945], [5.112, 3.698, 11.738], [7.074, 9.704, 15.088], [6.959, 7.072, 15.738], [7.17, 9.498, 11.573], [1.792, 2.91, 7.702], [9.182, 0.542, 6.053], [5.444, 5.21, 11.091], [8.118, 2.159, 9.475], [9.522, 5.233, 7.463], [8.652, 1.13, 10.629], [1.235, 2.324, 10.22], [10.381, 8.952, 8.799], [7.81, 1.194, 6.549], [5.103, 0.162, 6.586], [3.623, 8.076, 7.132], [0.679, 4.792, 9.279], [6.779, 2.835, 10.06], [5.194, 0.178, 8.193], [0.514, 9.245, 5.529], [6.644, 5.122, 7.136], [0.252, 3.848, 5.637], [9.777, 5.136, 5.875], [6.194, 2.44, 11.536], [3.056, 1.816, 12.203], [8.309, 4.967, 5.154], [4.88, 9.361, 13.052], [5.611, 8.788, 21.941], [5.612, 6.069, 21.756], [2.114, 7.324, 23.338], [2.113, 6.07, 21.756], [4.769, 4.651, 14.758], [9.066, 3.276, 16.541], [5.609, 2.068, 23.33], [7.37, 10.299, 20.104], [3.859, 0.775, 23.694], [0.633, 8.325, 16.509], [7.36, 9.906, 22.227], [0.361, 4.661, 22.244], [2.108, 3.543, 21.948], [2.498, 7.731, 16.376], [7.358, 3.216, 23.764], [9.108, 2.068, 23.332], [9.111, 3.547, 21.951], [8.692, 6.88, 17.916], [3.113, 4.639, 16.293], [7.374, 4.86, 19.988], [7.36, 8.47, 23.76], [2.104, 0.82, 21.743], [9.115, 6.074, 21.762], [9.108, 0.821, 21.743], [2.113, 8.79, 21.94], [0.537, 4.685, 20.132], [0.358, 3.215, 23.765], [5.609, 0.817, 21.742], [4.313, 6.671, 16.384], [3.861, 4.658, 22.236], [2.053, 0.757, 19.629], [2.555, 2.41, 18.706], [5.532, 4.278, 19.368], [3.862, 8.472, 23.759], [2.064, 6.048, 19.627], [8.012, 0.243, 16.523], [9.132, 0.731, 19.563], [2.025, 6.018, 15.324], [3.807, 4.961, 20.092], [5.612, 7.322, 23.339], [2.945, 9.467, 15.611], [0.255, 2.001, 19.742], [5.568, 2.391, 19.321], [7.358, 0.774, 23.699], [3.864, 6.027, 23.711], [2.68, 3.001, 15.343], [3.855, 10.304, 19.993], [0.627, 0.968, 13.633], [3.862, 9.907, 22.223], [9.569, 10.074, 15.396], [0.311, 9.981, 20.128], [7.362, 6.027, 23.717], [2.401, 7.611, 18.411], [9.112, 8.793, 21.949], [0.21, 7.103, 19.672], [9.224, 5.686, 19.51], [5.611, 3.542, 21.945], [0.369, 6.028, 23.72], [2.108, 2.068, 23.331], [9.718, 4.359, 18.135], [5.648, 0.473, 19.36], [3.802, 3.005, 13.682], [6.024, 10.593, 17.44], [0.363, 9.908, 22.225], [0.356, 0.774, 23.7], [9.114, 7.325, 23.345], [0.306, 8.671, 18.409], [7.36, 4.661, 22.242], [1.994, 4.87, 17.952], [3.859, 3.216, 23.76], [0.366, 8.471, 23.758], [9.508, 9.928, 12.285], [7.652, 4.862, 16.469], [9.984, 3.89, 14.861], [2.459, 8.229, 11.325], [1.612, 10.244, 18.012], [0.377, 2.348, 17.004], [4.986, 10.25, 15.202], [8.345, 1.805, 18.051], [4.743, 9.249, 10.516], [1.102, 10.856, 15.869], [9.176, 9.841, 18.069], [9.249, 2.426, 13.345], [0.336, 5.664, 13.687], [8.194, 1.903, 15.391], [9.426, 6.657, 15.288], [4.97, 1.669, 14.315], [5.062, 4.558, 17.444], [0.904, 3.256, 18.544], [5.733, 5.617, 15.971], [8.583, 8.476, 14.124], [1.136, 8.728, 13.222]]}, "notes_on_the_results": {"known_limit": "Where our DFT code holds a lanthanide's 4f shell in the core, it uses pslibrary's PAW files with an added f projector. That projector was set by agreement with VASP, so a repeat in VASP isn't wholly independent. "}, "run_times": ["melt and quench of 2 cells with the learned potential PET-MAD, 64 runs (165 atoms): 2,816 to 5,030 s each on 4 vCPUs (AMD EPYC, Intel Xeon).", "r²SCAN relaxation in our DFT code, 128 runs (165 atoms): 167 to 1,316 s each on 16 vCPUs (AMD EPYC, Intel Xeon).", "HSE06 single point in our DFT code, 4 runs (165 atoms): 504 to 948 s each on 16 vCPUs (AMD EPYC, Intel Xeon)."]}